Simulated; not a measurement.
{"formula": "GaAs", "space_group": "F-43m", "property": "point defect", "of": {"defect": "C on Ga's site"}, "method": {"name": "DD-RSH-CAM supercell at one k-point, with the atoms relaxed from where r²SCAN left them after a search in PBEsol, and corrected for its size, with r²SCAN's changes of energy in a larger supercell of 128 atoms", "program": "VASP 6.6.1, with our DFT code for the band gap and the permittivities, and pydefect 0.10.1 for the correction", "known_error": "This sort of defect wasn't checked systematically, but donors' levels deeper than 0.1 eV were 0.4 eV from measured ones on average, and anion vacancies' 0.2 eV; those tests had no larger supercell and no relaxation in the hybrid. This method failed a later check on impurities of many sorts, though it would have passed without the cases in Ge. It missed 6 of 24 measured levels, and we allowed at most a fifth. With each missed one put at a band edge, it was off by 19% of the gap on average, and a guess of mid-gap by 28%. That leaves out 82 more, which it hadn't settled or hadn't been run for. Of the 17 in hosts other than Ge it missed 3, and was off by 14%, against that guess's 25%."}, "notes": ["VASP then relaxed the perfect cell and five of the defect's structures in DD-RSH-CAM, on the same lattice. The perfect cell's atoms hardly moved. The valence-band top is the perfect cell's highest level, moved by r²SCAN's step from its k-point to the true top, and the gap of 1.5 eV is DD-RSH-CAM's by our DFT code. DD-RSH-CAM's share of exact exchange falls from 100% at short range to 9% at long range, which is the inverse of the crystal's electronic permittivity, and is half way between at 0.4 Å.", "Only the nearest neighbours are listed, so longer bonds may be left out."], "caution": "Some of these results are doubtful; see the notes after them.", "structure": {"cell": {"a": 5.666}, "sites": [["Ga", "4a", 0, 0, 0], ["As", "4c", 0.25, 0.25, 0.25]], "relaxed_in": "r²SCAN", "starting_structure": "a measured one from the Crystallography Open Database"}, "values": {"host_band_gap_eV": 1.53, "stable_charges": [1, 0, -1], "transition_levels": [{"charges": "+1/0", "above_valence_band_eV": 1.06, "below_conduction_band_eV": 0.47}, {"charges": "0/-1", "above_valence_band_eV": 1.38, "below_conduction_band_eV": 0.15}], "capture_of_a_carrier": {"charge_before": 0, "captures": "hole", "zero_phonon_line_eV": 1.06, "relaxation_energy_eV": 0.2, "mean_phonon_energy_meV": 26, "huang_rhys_factor": 7.6, "classical_barrier_to_nonradiative_capture_eV": 0.94, "emission_peak_if_radiative_eV": 0.86, "emission_width_at_300_K_eV": 0.25}}, "measured": ["Measured on GaAs (cubic, F-43m): defect level above the valence band 26 meV (for C, 298 K, acceptor).", "Measured on GaAs (cubic, F-43m): defect level above the valence band 26 meV, or 0.026 eV (for C, 298 K, acceptor).", "Measured on GaAs (F-43m): defect level above the valence band 26.9 meV (for C, shallow acceptor ground state, low temperature, photoconductivity).", "Measured on GaAs (zincblende, F-43m): defect level above the valence band 0.026 eV (for C, acceptor).", "Measured on GaAs (F-43m): defect level below the conduction band 5.913 meV, or 0.005913 eV (for C, donor, Ga site).", "Measured on GaAs (F-43m): defect level below the conduction band 5.9 meV (for C, donor, Ga site).", "Measured on GaAs (F-43m): defect level below the conduction band 0.006 eV (for C, donor, Ga site).", "Measured on GaAs (F-43m): defect level below the conduction band 5.913 meV (for C, donor, Ga site).", "Measured on GaAs (F-43m): defect level below the conduction band 0.006 eV (for C, simple donor)."], "ground_state": {"method": "r²SCAN", "program": "our DFT code", "energy_above_hull_meV_per_atom": 0, "magnetic_order": "none"}, "notes_on_the_results": {"notes": ["Charges from +1 to −3 were calculated, in a supercell of 54 atoms whose images lie 12.0 Å apart. There, at one mean-value k-point, away from Γ, VASP relaxed 17 defect structures with PBEsol, and then, with r²SCAN, the best at each charge that the defect held. A relaxation stops, often at its first step in the second functional, once it is predicted to gain under 4 meV more in the first or 8 meV in the second, and that gain is counted. One that runs out of steps may have up to 50 meV left. The size correction (after Kumagai and Oba) uses a static permittivity of 13.6.", "With r²SCAN, VASP also relaxed the states that are stable or nearly so in a larger supercell, of 128 atoms whose images lie 16.0 Å apart, and corrected them likewise. That changed their energies by −0.22 eV at +1, −0.06 eV at 0 and +0.02 eV at −1. DD-RSH-CAM wasn't run in that cell, and its energies at those charges are given the same changes. A still larger cell might move a level by up to as much again, either way.", "As the Fermi level rises through the gap, the defect's charge goes from +1 to 0, then −1. (+1/0) lies 1.06 eV above the valence-band top and 0.47 eV below the conduction-band bottom. (0/−1) lies 1.38 eV above the valence-band top and 0.15 eV below the conduction-band bottom.", "Counting from the valence-band top, the study from r²SCAN's energies, in HSE06's gap of 1.4 eV, has (+1/0) at 0.86 eV; (0/−1) at 1.20 eV. That puts (+1/0) 0.49 eV and (0/−1) 0.16 eV below HSE06's conduction-band bottom.", "At a charge of +1, it has 4 As at 2.12 Å, where Ga had 4 As at 2.45 Å. At a charge of 0, with one unpaired electron, it has 4 As at 2.13 to 2.18 Å, where Ga had 4 As at 2.45 Å. At a charge of −1, it has 4 As at 2.14 to 2.21 Å, where Ga had 4 As at 2.45 Å.", "The defect's own relaxation in DD-RSH-CAM gained 0.01 eV at +1, 0.01 eV at 0, 0.01 eV at −1, 0.01 eV at −2 and 0.02 eV at −3.", "At a charge of 0 the defect can capture a hole from the valence-band top, which frees 1.06 eV. The atoms then move, by 1.8 amu^½ Å in mass-weighted distance, and give 0.20 eV to phonons, so the emission peaks at 0.86 eV. Of that relaxation, 0.02 eV is the correction for the cell's size, mostly for the ions' polarisation beyond it. The motion and its forces are only those within the cell. By the forces that set off that motion, the phonons' mean energy is 26 meV, and so the Huang–Rhys factor is 7.6. That makes the band 0.17 eV wide at half its height in the cold, and 0.25 eV at 300 K. The two states' parabolas cross 0.94 eV up, which is the classical barrier to capture without light. Any error in DD-RSH-CAM's gap passes into these energies. Stiff modes rule the phonons' mean energy, so the Huang–Rhys factor is a lower bound. This hybrid's light wasn't checked against measurement.", "The functionals r²SCAN, HSE06 and DD-RSH-CAM agree that this defect can turn positive (a donor level), but not on whether it can also turn negative (an acceptor level): in r²SCAN and DD-RSH-CAM it is stable at a charge of +1, 0 and −1; in HSE06 at +1 and 0. A level counts here however deep it is, and needn't dope the crystal. Of the levels that can be compared, (+1/0) differs most: r²SCAN, HSE06 and DD-RSH-CAM put it 64%, 81% and 69% of the way up their gaps, and differ by 17% of the gap. These results aren't independent: each hybrid starts from r²SCAN's structures and spins and tries no other charge, and r²SCAN takes HSE06's band edges.", "Across a series of dopants on Ga's site in this crystal, r²SCAN, HSE06 and DD-RSH-CAM mostly agree on the trend of the levels that all three give as values. Among 19 dopants, 142 pairs of those levels have the same charges and lie at least 5% of the gap apart in some functional, and all three put 128 of these pairs in the same order. That leaves out any level that one of them doesn't settle, on which they may agree less. On whether a dopant can turn positive, negative, both or neither anywhere in the gap, they agree for 26 of the 29 whose stable charges all three give.", "The remaining notes are on the crystal's structure and ground state.", "At its size, the gap in r²SCAN is typically 20 to 40% too narrow, by our tests, and can be under half the real one."]}, "run_times": {"this_property": ["Our DFT code, r²SCAN DFPT permittivity and Born charges with their ground state (2 atoms, 8×8×8 k-mesh, further k-points of its own for the field's response): 8 s on 4 vCPUs (Intel Xeon).", "Our DFT code, RPA@r²SCAN dielectric matrix at one q-point with its ground state (2 atoms, 2×2×2 k-mesh, 408 empty bands, 150 eV screening cutoff): 3 s on 4 vCPUs (Intel Xeon).", "Our DFT code, DD-RSH-CAM single point (2 atoms, 7×7×7 k-mesh): 7 s on 16 vCPUs (Intel Xeon).", "Our DFT code, DD-RSH-CAM's screened stand-in single point with band energies (2 atoms, 7×7×7 k-mesh, bands at 1 k-point): 9 s on 16 vCPUs (Intel Xeon).", "Our DFT code, r²SCAN single point (2 atoms, 6×6×6 k-mesh): 3 s on 4 vCPUs (AMD EPYC).", "Our DFT code, HSE06 single point with band energies (2 atoms, 7×7×7 k-mesh, bands at 1 k-point): 8 s on 16 vCPUs (AMD EPYC).", "Our DFT code, r²SCAN single point with band energies (2 atoms, 7×7×7 k-mesh, bands at 4 k-points): 4 s on 4 vCPUs (AMD EPYC).", "Our DFT code, r²SCAN DFPT Γ-point phonons, permittivity and Born charges with their ground state (2 atoms, 8×8×8 k-mesh, further k-points of its own for the field's response): 16 s on 4 vCPUs (Intel Xeon).", "pydefect, finite-size charge corrections, 31 runs: 1 to 3 s each on 4 vCPUs, summing to 59 s.", "Its runs, timed or not, include those on the perfect crystal, and the semilocal search for the defect's structures."]}}